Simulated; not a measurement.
{"formula": "Ag2ZnSiTe4", "space_group": "I-4", "property": "surface energy and band edges", "of": {"face": "(1 0 3)", "terminations": ["Te, with Si at 0.48 Å beneath it as cut", "Ag, with Te at 0.47 Å beneath it as cut"]}, "method": {"name": "r²SCAN+rVV10 on a slab", "program": "dft"}, "notes": ["The cut breaks 4.3 Ag–Te (2.75 to 2.79 Å), 2.8 Zn–Te (2.63 Å) and 1.4 Si–Te (2.53 Å) bonds per nm², for the two new faces together.", "The slab's two sides differ, so its energy and stress are their means, and any pair of numbers is in the order of the terminations.", "The slab is bare and stoichiometric. A learned potential (PET-OMat) chose its cut.", "The values leave out spin–orbit coupling.", "The remaining notes are on the crystal's structure and ground state.", "r²SCAN+rVV10 puts Cu's and Ag's filled d levels too high, so such a compound's gap is typically 0.6 to 1.1 eV too narrow, and can close.", "With spin–orbit coupling a gap in r²SCAN+rVV10 is usually too narrow, so it needn't be nearer the real one than the gap without."], "caution": "Some of these results are doubtful; see the notes after them.", "values": {"mean_surface_energy_J_per_m2": null, "ionisation_energy_eV": null, "electron_affinity_eV": null}, "structure": {"cell": {"a": 6.303, "c": 11.816}, "sites": [["Ag", "2a", 0, 0, 0], ["Ag", "2c", 0, 0.5, 0.25], ["Zn", "2b", 0, 0, 0.5], ["Si", "2d", 0, 0.5, 0.75], ["Te", "8g", 0.2243, 0.2593, 0.6269]], "relaxed_in": "r²SCAN+rVV10", "starting_structure": "a calculated one, made by putting other elements into a structure from the Materials Project or the Crystallography Open Database and relaxing it with the learned potential PET-OMat", "slab": {"atoms": 48, "thickness_A": 20.0, "surface_cell": {"a": 6.3, "b": 11.59, "gamma": 105.8}}}, "ground_state": {"method": "r²SCAN+rVV10", "program": "dft", "energy_above_hull_meV_per_atom": 1, "magnetic_order": "none"}, "notes_on_the_results": {"notes": ["As cut, the slab has an electric field inside, from a polar cut or from charge that passes between its sides, and it wasn't relaxed. Another termination of this face needn't have one. Such a field tilts a slab's levels, and makes its energy depend on its thickness. So its figures are unreliable, and none is given as a value."], "on_the_method": {"known_error": "None applies, since it gives no value."}}, "run_times": {"this_property": ["The learned potential PET-OMat, first guess at the structure, which DFT may not use (8 atoms): 7 s on 4 vCPUs (Intel Xeon).", "The learned potential PET-OMat, screening and relaxations of candidate slabs, 5 runs (at most 128 atoms): from 52 s (1 face) to 8.8 min (14 faces) on 16 vCPUs, summing to 13 min.", "r²SCAN+rVV10 single point, 28 runs: from 16 s (16 atoms, 30 k-points) to 8.1 min (64 atoms, 40 k-points, cell with vacuum) on 16 vCPUs, summing to 56 min.", "r²SCAN+rVV10 single point, 10 runs: from 10 s (8 atoms, 54 k-points) to 3.5 min (8 atoms, 891 k-points) on 4 vCPUs, summing to 6.5 min.", "r²SCAN+rVV10 relaxation in a fixed cell, 4 runs (cell with vacuum): from 53 s (40 atoms, 6 k-points, 8 steps) to 2.5 min (80 atoms, 4 k-points, 7 steps) on 16 vCPUs (AMD EPYC), summing to 5.8 min.", "r²SCAN+rVV10 single point with band energies, 2 runs (cell with vacuum): 1.7 min (40 atoms, 9 k-points, bands at 20 k-points) and 7.1 min (80 atoms, 6 k-points, bands at 14 k-points) on 16 vCPUs (AMD EPYC).", "r²SCAN+rVV10 single point with band energies, 2 runs (8 atoms, bands at 1 k-point): 9 s (32 k-points) and 12 s (75 k-points) on 4 vCPUs (AMD EPYC).", "HSE06 single point with band energies (8 atoms, 75 k-points, bands at 4 k-points): 33 s on 16 vCPUs (AMD EPYC).", "HSE06 single point (24 atoms, 4 k-points, cell with vacuum): 7.8 min on 16 vCPUs (Intel Xeon).", "Together these used 25 vCPU-hours.", "These runs were for 9 cuts of its faces together."]}}